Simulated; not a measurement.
{"formula": "RaYAuSe3", "space_group": "Cmcm", "property": "relaxed structure and formation energy", "method": {"name": "r²SCAN+rVV10", "program": "dft", "known_error": "On compounds with a large volume per atom in our tests, it missed measured formation enthalpies by 0.06 eV per atom and volumes by 1.7% on average."}, "notes": ["A learned potential took the relaxation's first steps, and DFT finished it. No distortion of lower symmetry was looked for, except any that an order of spins or orbitals brings, so the crystal may be unstable against one.", "The values with spin–orbit coupling rest on a further run, with no atom moved. All the others leave it out.", "The hull is built from a list of measured and predicted phases of these elements, in the same method. Most of those were relaxed by a learned potential and then loosely by DFT, which in a few left the potential's cell as it was.", "In our tests the cohesive energies of 22 transition metals missed by 0.4 eV per atom on average, and a compound carries its elements' errors in proportion.", "A label such as Se1 counts that element's sites, in the structure's order.", "The formation energy is relative to bcc Ra, hcp Y (ferromagnetic in r²SCAN+rVV10, unlike the real metal; the moments lower that metal by about 40 meV per Y atom), fcc Au and trigonal Se.", "Our list of phases has no other structure of this formula, so none was compared.", "Nearly all the compounds of Ra from which the hull is built are copies of like elements' compounds, so a missing competing phase is likelier than usual.", "Radium has no stable isotope, so this crystal is radioactive.", "The gap in r²SCAN+rVV10 is typically 20 to 30% too narrow, by our tests."], "values": {"formation_energy_eV_per_atom": -1.719, "energy_above_hull_meV_per_atom": 5, "cohesive_energy_eV_per_atom": 4.71, "band_gap_eV": 1.55, "gap_is_direct": false, "least_direct_gap_eV": 1.62, "density_g_per_cm3": 7.59, "volume_Å3_per_atom": 27.31, "magnetic_order": "none", "formation_energy_with_spin_orbit_eV_per_atom": -1.715, "band_gap_with_spin_orbit_eV": 1.49, "least_direct_gap_with_spin_orbit_eV": 1.54, "dimensions_of_bonding": 3, "is_polar": false, "nearest_neighbours_Å": {"Au–Se": 2.59, "Y–Se": 2.88, "Ra–Se": 3.31}, "neighbours": {"Ra": "8 Se (2 at 3.31, 4 at 3.46 and 2 at 3.58 Å)", "Y": "6 Se (2 at 2.88 and 4 at 2.92 Å) [YSe₆ octahedron, angles 85 to 95°]", "Au": "4 Se (2 at 2.59 and 2 at 2.67 Å) [AuSe₄ tetrahedron, angles 105 to 115°]", "Se1": "2 Au at 2.67 Å, 2 Y at 2.88 Å and 2 Ra at 3.31 Å", "Se2": "1 Au at 2.59 Å, 2 Y at 2.92 Å and 3 Ra (2 at 3.46 and 1 at 3.58 Å)"}, "shortest_distances_of_other_pairs_Å": {"Y–Au": 3.47, "Ra–Au": 3.7}, "lowest_mixture_of_other_formulas": [{"formula": "RaY2Se4", "space_group": "Pnma", "share_of_atoms": 0.583, "formation_energy_eV_per_atom": -2.287, "structure_is_by_analogy": true}, {"formula": "RaSe3", "space_group": "P-42_1m", "share_of_atoms": 0.167, "formation_energy_eV_per_atom": -1.217, "structure_is_by_analogy": true}, {"formula": "Au", "share_of_atoms": 0.167}, {"formula": "RaSe", "space_group": "Fm-3m", "share_of_atoms": 0.083, "formation_energy_eV_per_atom": -2.251, "structure_is_by_analogy": true}], "energy_above_that_mixture_meV_per_atom": 5}, "structure": {"cell": {"a": 4.251, "b": 14.385, "c": 10.716}, "sites": [["Ra", "4c", 0, 0.2498, 0.25], ["Y", "4a", 0, 0, 0], ["Au", "4c", 0, 0.5389, 0.25], ["Se", "4c", 0, 0.9264, 0.25], ["Se", "8f", 0, 0.3648, 0.5461]], "relaxed_in": "r²SCAN+rVV10", "before_relaxation": {"source": "a guess, made by putting other elements into another crystal's structure, with its cell estimated from like compounds, by learned potentials and a fit to DFT's volumes", "space_group": "Cmcm", "cell": {"a": 4.299, "b": 14.478, "c": 10.846}, "sites": [["Ra", "4c", 0, 0.247, 0.25], ["Y", "4a", 0, 0, 0], ["Au", "4c", 0, 0.5431, 0.25], ["Se", "4c", 0, 0.9272, 0.25], ["Se", "8f", 0, 0.3666, 0.5457]]}}, "notes_on_the_results": {"notes": ["Through its 8 Se, Ra shares faces with 2 Ra, edges with 4 Ra, 6 Y and 3 Au, and corners with 4 Y and 4 Au. Through its 6 Se, Y shares edges with 6 Ra, 2 Y and 4 Au, and corners with 4 Ra and 2 Y (Y–Se–Y 137°). Through its 4 Se, Au shares edges with 3 Ra and 4 Y, and corners with 4 Ra and 2 Au (Au–Se–Au 105°).", "The relaxed crystal is itself among the listed phases, one built by analogy with a form of BaGdAuSe₃.", "No moments survive from a start with parallel spins.", "The band gap is indirect, from Γ to the zone-boundary point k = (0, 1, 0). The least direct gap lies at Γ. Here k is in the reciprocal axes of the conventional cell."]}, "run_times": {"relaxation_and_ground_state": ["The learned potential PET-MAD, first guess at the structure, which DFT may not use (12 atoms): 12 s on 4 vCPUs (AMD EPYC).", "r²SCAN+rVV10 single point, 3 runs (12 atoms): from 31 s (24 k-points) to 2.7 min (48 k-points, spin-polarised) on 4 vCPUs (Intel Xeon), summing to 4.4 min.", "r²SCAN+rVV10 relaxation (12 atoms, 48 k-points, 7 steps): 1.8 min on 16 vCPUs (Intel Xeon).", "r²SCAN+rVV10 single point with band energies (12 atoms, 48 k-points, bands at 52 k-points): 26 s on 16 vCPUs (Intel Xeon).", "r²SCAN+rVV10 single point with band energies (12 atoms, 48 k-points, bands at 8 k-points): 50 s on 4 vCPUs (Intel Xeon).", "r²SCAN+rVV10+SOC single point with band energies (12 atoms, 24 k-points, bands at 8 k-points): 88 s on 16 vCPUs (Intel Xeon).", "Together these used 80 vCPU-minutes."]}}